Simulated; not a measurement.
{"material": "amorphous Si₈₄Al₁₆ oxide", "family": "silicate glasses and oxynitrides", "design": {"base": "Si", "second": "Al", "second_percent": 16, "third": null, "third_percent": 0, "fourth": null, "fourth_percent": 0, "nitrogen": 0}, "nominal_atomic_percent": {"Al": 5.48, "O": 65.75, "Si": 28.77}, "method": "One cell of this glass, which learned potentials quenched from the melt and DFT then relaxed. One cell's values scatter about the glass's. Springs kept the hot anions from pairing. So fast a quench leaves more disorder than a real glass has, and the composition may really crystallise or unmix. VASP then calculated the cells in r²SCAN+rVV10 at one k-point, without spin. A cell counts as relaxed if no force is over 0.15 eV/Å. A learned potential proposes how the ions follow a strain or a field, and directions in which it slides are pinned. That can leave one cell's modulus a fifth too high. The moduli are Voigt's averages, an upper bound. Neighbours are counted within 1.32 times the cation's usual distance to its three nearest anions, and their means are over the cations. The mean bond length averages each kind of bond's median. The formation energy is from the elements' crystals and molecules, whose runs had their own cutoff and k-meshes, with no correction. The electrons' responses are plain r²SCAN's. The spectrum is of independent electrons on a finer mesh, with the empty bands raised by HSE06's shift. Tauc's line is fitted where α is 30,000 to 200,000 per cm, and no gap is given where it ends well below the cells' lowest transitions. The index is at 633 nm, from ε∞ in a finite field, with that spectrum's dispersion.", "check_against_measurements": {"summary": "Against measurements on dense films and bulk glasses of oxides and oxynitrides, this method's mean error, and its root-mean-square error in a change, were: density 1% low and 5% (45 cases); Young's modulus 18% low and 21% (29 cases); index 1% high and 3% (34 cases); dielectric constant κ 3% low and 37% (76 cases); Tauc gap 13% low and 23% (31 cases, and 1 with no value). Over amorphous materials of all sorts, they were 1% high and 2% for 50 bond lengths, and 1% high and 13% for 53 coordination numbers. No formation energy or thermal conductivity was compared.", "properties": {"density": {"bar": "met", "least_change_taken_as_resolved": "12%"}, "Young's modulus": {"bar": "missed, with an error in a change of 21% (23% among films), against a bar of 11% and 64% for predicting no change", "least_change_taken_as_resolved": "26%"}, "refractive index": {"bar": "missed, with an error in a change of 4.1% among films, against a bar of 3.5% and 19% for predicting no change", "least_change_taken_as_resolved": "7%"}, "dielectric constant κ": {"bar": "missed, with an error in a change of 37% (45% among films), against a bar of 15% and 90% for predicting no change", "least_change_taken_as_resolved": "57%"}, "Tauc gap": {"bar": "missed, with an error in a change of 23%, against a bar of 9% and 39% for predicting no change", "least_change_taken_as_resolved": "26%"}, "mean bond length": {"bar": "missed, with an error in a change of 2.7% among films, against a bar of 2% and 22% for predicting no change", "least_change_taken_as_resolved": "4%"}, "mean coordination number": {"bar": "missed, with an error in a change of 13% (15% among films), against a bar of 10% and 69% for predicting no change", "least_change_taken_as_resolved": "17%"}}}, "atoms_in_the_cell": {"Al": 4, "O": 64, "Si": 29}, "density_g_per_cm3": 2.311, "youngs_modulus_gpa": 61.106, "mean_coordination": 3.97, "mean_bond_length_angstrom": 1.63, "formation_energy_ev_per_atom": -2.976, "static_dielectric_constant": 4.363, "refractive_index": 1.488, "tauc_gap_ev": 6.933, "bulk_modulus_gpa": 36.959, "shear_modulus_gpa": 24.953, "electronic_dielectric_constant": 2.19, "hse06_gap_between_levels_at_gamma_ev": 6.069, "failures": [], "structure_from_the_learned_potential": {"cubic_cell_side_angstrom": 11.209, "positions_angstrom": {"Al": [[4.157, 9.206, 4.43], [8.364, 10.746, 6.02], [1.188, 9.408, 4.204], [3.467, 0.297, 10.06]], "O": [[2.242, 4.322, 1.534], [0.024, 7.429, 1.06], [5.189, 10.635, 4.49], [6.214, 4.606, 7.683], [8.271, 0.101, 0.13], [8.275, 7.661, 9.45], [4.55, 1.612, 9.888], [2.534, 7.204, 1.573], [7.862, 6.549, 6.819], [3.67, 8.907, 6.098], [0.905, 1.211, 5.105], [10.612, 6.462, 8.879], [0.754, 2.888, 3.053], [0.679, 1.085, 7.757], [4.617, 4.263, 9.779], [1.512, 10.299, 6.211], [5.954, 7.565, 5.46], [3.188, 3.769, 6.162], [10.572, 0.445, 1.267], [4.119, 0.236, 6.73], [4.428, 7.387, 3.603], [6.656, 2.995, 10.857], [4.947, 8.07, 1.126], [4.414, 3.033, 0.916], [9.114, 6.472, 2.384], [8.402, 5.072, 8.947], [0.338, 10.055, 9.022], [8.525, 10.692, 2.683], [5.803, 6.602, 9.42], [3.932, 5.803, 7.725], [2.083, 6.122, 5.825], [10.025, 11.149, 6.251], [5.124, 2.158, 5.271], [8.791, 4.536, 4.064], [1.812, 0.754, 10.13], [9.92, 1.383, 3.648], [2.738, 9.531, 3.539], [1.565, 7.711, 8.341], [10.92, 4.781, 1.483], [3.77, 3.46, 3.472], [2.904, 10.008, 8.528], [6.913, 0.447, 6.17], [8.605, 4.094, 6.564], [4.085, 10.313, 11.106], [1.001, 5.471, 3.607], [5.139, 4.991, 4.983], [11.087, 10.239, 3.47], [10.356, 1.04, 9.894], [7.103, 1.624, 1.883], [6.807, 6.21, 3.392], [1.518, 5.011, 8.071], [10.681, 3.257, 5.351], [1.509, 6.189, 10.477], [6.197, 10.316, 1.481], [1.815, 8.749, 10.738], [6.464, 8.582, 7.814], [9.114, 2.552, 0.451], [9.328, 5.978, 11.118], [7.581, 4.273, 1.786], [10.577, 5.797, 5.656], [8.14, 9.061, 5.864], [4.521, 5.504, 1.892], [0.567, 7.891, 4.665], [6.268, 9.061, 10.369]], "Si": [[7.741, 5.067, 7.486], [3.107, 10.171, 6.855], [1.49, 7.399, 0.369], [5.587, 6.419, 4.395], [4.324, 3.538, 4.997], [10.079, 0.014, 2.765], [11.167, 2.2, 4.259], [0.509, 0.474, 9.255], [9.172, 6.325, 9.583], [5.136, 5.316, 8.683], [0.925, 4.364, 2.446], [1.624, 9.095, 9.166], [7.605, 2.885, 0.955], [0.738, 6.357, 4.944], [6.687, 7.967, 9.295], [8.065, 5.347, 2.889], [9.664, 4.485, 5.416], [3.766, 4.049, 1.963], [10.191, 6.197, 1.225], [9.61, 1.042, 0.101], [5.048, 2.936, 10.623], [5.328, 9.477, 0.404], [1.001, 6.281, 8.929], [4.075, 7.056, 1.979], [7.473, 0.06, 1.567], [2.692, 5.131, 6.927], [0.378, 0.338, 6.36], [5.367, 0.555, 5.634], [7.157, 7.974, 6.477]]}}, "structure_relaxed_by_dft": {"cubic_cell_side_angstrom": 11.183, "positions_angstrom": {"Al": [[4.162, 9.169, 4.424], [8.367, 10.713, 5.999], [1.197, 9.392, 4.212], [3.454, 0.29, 10.034]], "O": [[2.233, 4.321, 1.519], [0.022, 7.43, 1.059], [5.2, 10.591, 4.478], [6.181, 4.575, 7.676], [8.243, 0.104, 0.13], [8.25, 7.669, 9.407], [4.54, 1.601, 9.845], [2.532, 7.183, 1.567], [7.818, 6.518, 6.794], [3.68, 8.873, 6.095], [0.927, 1.205, 5.077], [10.576, 6.453, 8.865], [0.744, 2.886, 3.033], [0.701, 1.094, 7.731], [4.592, 4.262, 9.776], [1.528, 10.273, 6.187], [5.936, 7.571, 5.431], [3.183, 3.739, 6.161], [10.55, 0.432, 1.261], [4.129, 0.237, 6.71], [4.411, 7.36, 3.591], [6.64, 2.989, 10.828], [4.949, 8.041, 1.118], [4.401, 3.001, 0.917], [9.106, 6.47, 2.416], [8.36, 5.07, 8.945], [0.336, 10.036, 8.984], [8.503, 10.659, 2.682], [5.784, 6.6, 9.393], [3.907, 5.794, 7.714], [2.083, 6.088, 5.795], [10.022, 11.12, 6.236], [5.127, 2.149, 5.241], [8.772, 4.512, 4.068], [1.805, 0.753, 10.115], [9.894, 1.375, 3.64], [2.743, 9.5, 3.538], [1.56, 7.693, 8.31], [10.881, 4.778, 1.457], [3.748, 3.463, 3.468], [2.904, 9.998, 8.513], [6.923, 0.445, 6.149], [8.59, 4.067, 6.573], [4.056, 10.29, 11.097], [0.974, 5.47, 3.584], [5.124, 4.979, 4.99], [11.071, 10.215, 3.473], [10.327, 1.039, 9.861], [7.086, 1.628, 1.888], [6.788, 6.186, 3.393], [1.495, 4.987, 8.048], [10.67, 3.238, 5.348], [1.505, 6.177, 10.451], [6.173, 10.293, 1.49], [1.813, 8.737, 10.707], [6.441, 8.579, 7.777], [9.101, 2.55, 0.453], [9.268, 6.012, 11.113], [7.572, 4.276, 1.778], [10.552, 5.778, 5.662], [8.15, 9.029, 5.843], [4.521, 5.48, 1.875], [0.568, 7.884, 4.677], [6.24, 9.064, 10.335]], "Si": [[7.71, 5.039, 7.479], [3.119, 10.146, 6.838], [1.487, 7.39, 0.367], [5.568, 6.402, 4.39], [4.314, 3.525, 4.989], [10.059, 0.004, 2.76], [11.147, 2.19, 4.243], [0.51, 0.482, 9.228], [9.135, 6.327, 9.568], [5.112, 5.307, 8.671], [0.91, 4.361, 2.423], [1.623, 9.076, 9.136], [7.59, 2.886, 0.953], [0.728, 6.344, 4.933], [6.661, 7.971, 9.261], [8.054, 5.335, 2.896], [9.645, 4.461, 5.421], [3.753, 4.03, 1.951], [10.157, 6.204, 1.231], [9.589, 1.04, 0.097], [5.032, 2.922, 10.594], [5.308, 9.459, 0.408], [0.989, 6.265, 8.904], [4.071, 7.031, 1.969], [7.45, 0.061, 1.572], [2.677, 5.106, 6.912], [0.398, 0.34, 6.339], [5.377, 0.55, 5.612], [7.143, 7.958, 6.45]]}}, "run_times": ["melt and quench on the learned potential PET-MAD-S 1.6 (with VASP's single points, to correct its pressure), 3 runs (97 to 102 atoms): 5,120 to 5,776 s each on 4 vCPUs (AMD EPYC).", "r²SCAN+rVV10 relaxation in VASP, 6 runs (97 to 102 atoms): 259 to 537 s each on 16 vCPUs (AMD EPYC).", "r²SCAN response to a field in VASP, 4 runs (97 to 102 atoms): 745 to 1,587 s each on 16 vCPUs (AMD EPYC, Intel Xeon).", "r²SCAN+rVV10 force constants in VASP, 4 runs (97 to 102 atoms): 397 to 521 s each on 16 vCPUs (AMD EPYC).", "r²SCAN+rVV10 elastic constants in VASP, 6 runs (97 to 102 atoms): 585 to 1,030 s each on 16 vCPUs (AMD EPYC, Intel Xeon).", "HSE06 levels in VASP, 4 runs (97 to 102 atoms): 81 to 176 s each on 16 vCPUs (AMD EPYC, Intel Xeon).", "r²SCAN optical spectrum in VASP, 4 runs (97 to 102 atoms): 371 to 447 s each on 16 vCPUs (AMD EPYC, Intel Xeon).", "melt and quench on the learned potential PET-MAD-S 1.6, 3 runs (102 atoms): 3,906 to 7,763 s each on 4 vCPUs (AMD EPYC, Intel Xeon).", "r²SCAN response to a field in VASP (again, by damped steps, as the Born charges had missed their sum rule), 3 runs (97 to 102 atoms): 1,373 to 1,522 s each on 16 vCPUs (AMD EPYC)."]}